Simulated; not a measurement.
{"formula": "Ba4GeI4", "space_group": "C2/m", "property": "refractive index and optical absorption", "method": {"name": "r²SCAN+rVV10 by independent particles, moved to HSE06's gap, without excitons, local fields, phonons or spin–orbit coupling", "program": "dft", "known_error": "In our tests on 54 crystals with direct gaps over 1.2 eV, it missed the refractive index measured below the gap by 3% on average, while Abbe numbers were about a quarter too high, and absorption near the edge was often only half the measured."}, "notes": ["If p, d or f levels of I form a band edge, spin–orbit coupling mixes them, which can brighten a weak or forbidden transition, though not one that parity forbids, and can shrink the spread between polarisations.", "Coordinates of k are in the reciprocal axes of the conventional cell."], "caution": "Some of these results are doubtful; see the notes after them.", "values": {"refractive_index_at_long_wavelengths": 2.5, "electronic_permittivity": 6.23, "refractive_index_at_589_nm": 2.13, "refractive_index_at_589_nm_by_polarisation": {"nearly perpendicular to the bc plane": 2.01, "along b": 2.16, "at 3° from c": 2.22}, "birefringence_at_long_wavelengths": 0.137, "birefringence_at_589_nm": 0.209, "abbe_number": null, "onset_of_direct_absorption_at_1_per_μm_eV": 0.84, "onset_above_band_gap_eV": 0.08, "onset_of_direct_absorption_at_10_per_μm_eV": 1.52, "direct_absorption_at_589_nm_per_μm": 14, "efficiency_of_an_ideal_solar_cell_0.5_μm_thick_by_direct_absorption_percent": 23.2}, "structure": {"cell": {"a": 16.605, "b": 4.936, "c": 11.666, "beta": 118.39}, "sites": [["Ba", "4i", 0.1804, 0, 0.2781], ["Ba", "4i", 0.4176, 0, 0.1007], ["Ge", "2a", 0, 0, 0], ["I", "4i", 0.202, 0, 0.8028], ["I", "4i", 0.3916, 0, 0.578]], "relaxed_in": "r²SCAN+rVV10", "starting_structure": "a calculated one from the Alexandria database"}, "ground_state": {"method": "r²SCAN+rVV10", "program": "dft", "energy_above_hull_meV_per_atom": 18, "magnetic_order": "none"}, "notes_on_the_results": {"notes": ["Every transition is moved up by 0.30 eV, which makes the least direct gap 0.79 eV, as in HSE06. The band gap in HSE06 is 0.76 eV, and without phonons nothing is absorbed between the two.", "The transition across r²SCAN+rVV10's least direct gap, at the zone-boundary point k = (1, 0, 0), is weak: its Kane energy 2|p|²/m is 0.21 eV, as a mean over polarisations. The first transition at that point whose mean Kane energy is 1 eV or more lies 2.98 eV higher.", "Some polarisation reaches 1 per μm at 0.80 eV, and at 1.17 eV all of them do, a spread of 0.37 eV. The first polarisation lies along b and the last at 28° from a, 90° apart.", "Up to 8 eV, the mean ε₂, smoothed by 0.1 eV, has peaks of 4.2 at 1.7 eV, 2.9 at 3.0 eV, 3.6 at 5.5 eV and 5.5 at 7.1 eV.", "Light of 589 nm lies above the direct gap, so the index there is the real part of a complex one, which we haven't tested and which can change fast with the wavelength. The mean index doesn't rise from 656 nm to 486, where it is 2.24 and 2.19, so it has no Abbe number.", "Sunlight (AM1.5G) offers 57.0 mA/cm² above the band gap of 0.76 eV, of which a film 500 nm thick on a mirror, with no reflection at its front, absorbs 52.8. With only the radiative loss of a perfect absorber with that gap, a film's efficiency would be 23.2%.", "Where absorption is strong near so narrow a direct gap, a small error in that gap changes the index greatly, even at long wavelengths. So the index, the permittivity and any birefringence may be far off.", "The onsets share the error of HSE06's gap. In our tests on 27 semiconductors to which it gave under 1 eV, HSE06 missed the measured gap by 0.2 eV on average.", "The remaining notes are on the crystal's structure and ground state.", "In r²SCAN+rVV10, a gap as narrow as this crystal's is often half the real one, or less."]}, "run_times": {"this_property": ["HSE06 single point with band energies (9 atoms, 54 k-points, bands at 5 k-points): 40 s on 32 vCPUs (Intel Xeon).", "r²SCAN+rVV10 single point with independent-particle optics (9 atoms, 108 k-points, 150 bands, k·p interpolation between the k-points): 61 s on 16 vCPUs (Intel Xeon).", "r²SCAN+rVV10 single point with independent-particle optics (9 atoms, 108 k-points, 1 k-point for the optics, 34 empty bands): 31 s on 16 vCPUs (Intel Xeon).", "Together these used 46 vCPU-minutes."]}}